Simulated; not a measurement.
{"formula": "K3SbS4", "space_group": "Cmc2_1", "property": "the optical frequencies, with the atoms that move in each", "method": {"name": "lattice dynamics at Γ, starting from the crystal as relaxed in HSE06+D3", "program": "our DFT code", "run_in": "HSE06+D3", "as_run": ["Our DFT code calculated the vibrations at Γ by perturbation theory in HSE06+D3, for the relaxed crystal. The force constants come from a coarser k-mesh than usual, and are corrected by the change that r²SCAN shows between the two."], "in_general": "The harmonic frequencies at the zone centre of the primitive cell are calculated in the ground state's own method and magnetic order, for a metal or an insulator. They leave out the longitudinal shift, anharmonicity and the rest of the zone, so they can't show that a crystal is stable. Against 15 or more crystals' measurements, r²SCAN's and HSE06's highest frequency was typically 2 or 3% off, more if soft. Our DFT code gives the force constants, or VASP the forces on displaced atoms, from which our own scripts take them. The scripts impose the crystal's symmetry and the acoustic sum rule, and find the modes."}, "notes": ["Our DFT code calculated the vibrations at Γ by perturbation theory in HSE06+D3, for the relaxed crystal. The force constants come from a coarser k-mesh than usual, and are corrected by the change that r²SCAN shows between the two."], "structure": {"cell": {"a": 10.449, "b": 11.032, "c": 7.532}, "sites": [["K", "4a", 0, 0.2053, 0], ["K", "8b", 0.2252, 0.4722, 0.0089], ["Sb", "4a", 0, 0.2545, 0.5011], ["S", "4a", 0, 0.0682, 0.3527], ["S", "4a", 0, 0.4124, 0.2942], ["S", "8b", 0.1819, 0.269, 0.6793]], "relaxed_in": "HSE06+D3", "starting_structure": "a measured one from the Crystallography Open Database"}, "values": {"lowest_optical_vibration_at_Γ_in_cm⁻¹": 26, "highest_vibration_at_Γ_without_the_longitudinal_shift_in_cm⁻¹": 394}, "notes_on_the_results": {"notes": ["Optical vibrations at Γ in cm⁻¹, each with the element that has the largest share of its kinetic energy: 26 (76% K), 52 (55% K), 54 (79% K), 62 (46% Sb), 66 (47% Sb), 66 (43% K), 73 (81% K), 87 (60% K), 88 (58% K), 89 (68% K), 91 (77% K), 98 (62% K), 112 (83% K), 122 (87% K), 123 (83% K), 141 (47% K), 142 (47% K), 144 (82% S), 146 (62% K), 152 (57% S), 156 (59% S), 162 (86% K), 163 (83% K), 164 (60% S), 165 (80% K), 168 (62% S), 171 (58% S), 188 (93% S), 189 (92% S), 191 (97% S), 191 (99% S), 208 (68% S), 209 (83% S), 209 (69% S), 210 (71% S), 212 (75% S), 214 (77% S), 369 (98% S), 369 (99% S), 380 (77% S), 383 (77% S), 386 (76% S), 388 (73% S), 391 (73% S), 394 (73% S). In a polar crystal these are the transverse frequencies.", "Each element's frequency in cm⁻¹, if one of its atoms moved in every primitive cell, all in step, with the other atoms held, as a root mean square over sites and directions: K 127, Sb 214 and S 243. The root mean square of all the frequencies at Γ, with the three acoustic ones as zero, is 203 cm⁻¹."]}, "run_times": {"this_calculation": ["Our DFT code, HSE06+D3 DFPT Γ-point phonons with their ground state (16 atoms, 3×3×3 k-mesh): 12 min on 32 vCPUs (Intel Xeon).", "Our DFT code, r²SCAN DFPT Γ-point phonons with their ground state, 2 runs (16 atoms): 37 s (3×3×3 k-mesh) and 37 s (36 k-points) on 16 vCPUs (AMD EPYC).", "Together these used 6.9 vCPU-hours."]}}